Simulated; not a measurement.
{"formula": "Y9In3O2", "space_group": "P-3m1", "property": "relaxed structure and formation energy", "method": {"name": "r²SCAN", "program": "dft", "known_error": "On alloys and other crystals with few anions or none in our tests, it missed measured formation enthalpies by 0.05 eV per atom and volumes by 1.5% on average. Its competing phases and elements may have used one too. Put on one zero, their energies agreed within 0.13 meV per atom in nine of ten, but about one magnetic run in fifty ended in another state."}, "notes": ["A learned potential took the relaxation's first steps, and DFT finished it. No distortion of lower symmetry was looked for, except any that an order of spins or orbitals brings, so the crystal may be unstable against one.", "The hull is built from a list of measured and predicted phases of these elements, in the same method. Most of those were relaxed by a learned potential and then loosely by DFT, which in a few left the potential's cell as it was.", "In our tests the cohesive energies of 22 transition metals missed by 0.4 eV per atom on average, and a compound carries its elements' errors in proportion.", "The states at the Fermi level are averaged over about 0.1 eV.", "A label such as Y1 counts that element's sites, in the structure's order.", "The formation energy is relative to hcp Y (ferromagnetic in r²SCAN, unlike the real metal; the moments lower it by about 40 meV per atom), tetragonal In and O₂ molecules.", "Our list of phases has no other structure of this formula, so none was compared."], "caution": "Some of these results are doubtful; see the notes after them.", "structure": {"cell": {"a": 6.819, "c": 8.356}, "sites": [["Y", "3e", 0.5, 0, 0], ["Y", "6i", 0.1676, 0.8324, 0.3323], ["In", "1a", 0, 0, 0], ["In", "2d", "1/3", "2/3", 0.6672], ["O", "2d", "1/3", "2/3", 0.1579]], "relaxed_in": "r²SCAN", "before_relaxation": {"source": "a calculated one from the Alexandria database", "space_group": "P-3m1", "cell": {"a": 6.837, "c": 8.396}, "sites": [["Y", "3e", 0.5, 0, 0], ["Y", "6i", 0.1683, 0.8317, 0.3316], ["In", "1a", 0, 0, 0], ["In", "2d", "1/3", "2/3", 0.6675], ["O", "2d", "1/3", "2/3", 0.1583]]}}, "values": {"formation_energy_eV_per_atom": -1.205, "energy_above_hull_meV_per_atom": 35, "cohesive_energy_eV_per_atom": 4.77, "band_gap_eV": 0.0, "states_at_fermi_level_per_eV_per_atom": 0.53, "unenhanced_sommerfeld_coefficient_mJ_per_K2_per_mol_of_atoms": 1.25, "density_g_per_cm3": 5.81, "volume_Å3_per_atom": 24.03, "magnetic_order": "ferromagnetic", "kind_of_order_is_decided_in_this_method": false, "net_moment_μB_per_formula_unit": 3.27, "dimensions_of_bonding": 3, "is_polar": false, "nearest_neighbours_Å": {"Y–O": 2.37, "Y–In": 3.41}, "neighbours": {"Y1": "2 O at 2.37 Å (180° apart), 8 Y (4 at 3.40 and 4 at 3.41 Å) and 4 In at 3.41 Å", "Y2": "1 O at 2.44 Å, 8 Y (2 at 3.39, 2 at 3.40 and 4 at 3.43 Å) and 4 In at 3.41 Å", "In1": "12 Y at 3.41 Å [cuboctahedron]", "In2": "12 Y at 3.41 Å [cuboctahedron]", "O": "6 Y (3 at 2.37 and 3 at 2.44 Å) [OY₆ octahedron]"}, "lowest_mixture_of_other_formulas": [{"formula": "Y2In", "space_group": "P6_3/mmc", "share_of_atoms": 0.643, "formation_energy_eV_per_atom": -0.495, "structure_is_from": "the Materials Project"}, {"formula": "Y2O3", "space_group": "Ia-3", "share_of_atoms": 0.238, "formation_energy_eV_per_atom": -3.871, "structure_is_from": "the Materials Project"}, {"formula": "Y", "share_of_atoms": 0.119}], "energy_above_that_mixture_meV_per_atom": 35}, "notes_on_the_results": {"notes": ["The relaxed crystal is itself among the listed phases, one from Alexandria.", "The magnetic order is undecided, since the lowest states are too close to rank with confidence. DFT often gives a metal weak moments that the real one lacks, so this one's may not be real."]}, "run_times": {"relaxation_and_ground_state": ["The learned potential PET-MAD, first guess at the structure, which DFT may not use (14 atoms): 13 s on 4 vCPUs (AMD EPYC).", "r²SCAN single point, 4 runs (14 atoms): from 13 s (5×5×5 k-mesh, light settings) to 77 s (5×5×5 k-mesh, spin-polarised, light settings) on 4 vCPUs (AMD EPYC), summing to 2.1 min.", "r²SCAN single point, 15 runs (spin-polarised): from 9 s (14 atoms, 150 k-points, light settings) to 2.5 min (28 atoms, 72 k-points, light settings) on 16 vCPUs (AMD EPYC), summing to 9.0 min.", "r²SCAN relaxation (14 atoms, 144 k-points, spin-polarised, 4 steps): 17 s on 16 vCPUs (AMD EPYC).", "r²SCAN single point (28 atoms, 72 k-points, spin-polarised, light settings): 10 min on 16 vCPUs (AMD EPYC).", "r²SCAN single point with band energies (14 atoms, 288 k-points, bands at 104 k-points, spin-polarised): 33 s on 16 vCPUs (AMD EPYC).", "Together these used 5.5 vCPU-hours."]}}